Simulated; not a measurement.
{"formula": "Co8O2(TeO6)(AsO4)2", "space_group": "P2_1/c", "property": "magnetic ground state among collinear orders", "method": {"name": "r²SCAN+U (U = 2.3 eV on Co)", "program": "dft", "known_error": "On oxides and halides with a U in our tests, it told rightly whether a magnet has a net moment or is an antiferromagnet in 158 of 184, missed measured ordered moments by 0.3 μB on average, and gave an order to 10 of 11 that really have none. Its competing phases and elements may have used one too. Put on one zero, their energies agreed within 0.13 meV per atom in nine of ten, but about one magnetic run in fifty ended in another state."}, "notes": ["The moments are spins alone, and a site's is that within a sphere whose radius is about 0.4 of its atom's shortest bond.", "A label such as Co2 counts that element's sites, in the structure's order.", "The values with spin–orbit coupling rest on a further run, with no atom moved and the spins started along c. All the others leave it out.", "The crystal's structure is within 0.1 Å of space group Cmce.", "In our tests on oxides, the gap in r²SCAN with a U missed measured ones by 0.5 eV on average, and was about as often too wide as too narrow.", "With a U, an order of the d orbitals can distort a crystal far more than it really does."], "caution": "Some of these results are doubtful; see the notes after them.", "values": {"magnetic_order": "antiferromagnetic", "kind_of_order_is_decided_in_this_method": true, "net_moment_μB_per_formula_unit": 0.0, "site_moments_μB": {"Co2": [2.57, -2.57], "Co4": [2.6, -2.6], "Co1": [2.5, -2.5], "Co3": [2.59, -2.59], "O8": [0.04, -0.04], "O3": [0.04, -0.04], "O2": [0.05, -0.05], "O6": [0.06, -0.06], "O7": [0.06, -0.06]}, "with_spin_orbit": {"sizes_of_spin_moments_μB": {"Co": {"from": 2.5, "to": 2.6}}}, "without_it_on_the_same_k_points": {"sizes_of_spin_moments_μB": {"Co": {"from": 2.5, "to": 2.6}}}, "list_of_orders": [{"order": "spins opposed in all of the Co2–Co4 pairs at 2.84 Å, none of the Co4–Co4 pairs at 3.02 Å, none of the Co3–Co4 pairs at 3.12 Å, all of the Co1–Co1 pairs at 3.50 Å, all of the Co2–Co4 pairs at 4.14 Å and none of the Co3–Co4 pairs at 4.70 Å", "energy_meV_per_magnetic_atom": -19.3}, {"order": "the ground state's order (spins opposed in all of the Co2–Co4 pairs at 2.84 Å, none of the Co4–Co4 pairs at 3.02 Å, none of the Co3–Co4 pairs at 3.12 Å, all of the Co1–Co1 pairs at 3.50 Å, all of the Co2–Co4 pairs at 4.14 Å and all of the Co3–Co4 pairs at 4.70 Å)", "energy_meV_per_magnetic_atom": -19.2}, {"order": "spins opposed in all of the Co2–Co4 pairs at 2.84 Å, none of the Co4–Co4 pairs at 3.02 Å, all of the Co3–Co4 pairs at 3.12 Å, all of the Co1–Co1 pairs at 3.50 Å, all of the Co2–Co4 pairs at 4.14 Å and none of the Co3–Co4 pairs at 4.70 Å", "energy_meV_per_magnetic_atom": -17.9}, {"order": "parallel spins", "energy_meV_per_magnetic_atom": 0}]}, "structure": {"cell": {"a": 12.238, "b": 8.494, "c": 6.033, "beta": 104.05}, "sites": [["Co", "4e", 0.1153, 0.1268, 0.555], ["Co", "4e", 0.1494, 0.7458, 0.3229], ["Co", "4e", 0.2721, 0.0272, 0.1353], ["Co", "4e", 0.3877, 0.7497, 0.9419], ["As", "4e", 0.3797, 0.1086, 0.6882], ["Te", "2a", 0, 0, 0], ["O", "4e", 0.0172, 0.7274, 0.5099], ["O", "4e", 0.1165, 0.0041, 0.8333], ["O", "4e", 0.1186, 0.0063, 0.2777], ["O", "4e", 0.2619, 0.7181, 0.6285], ["O", "4e", 0.2632, 0.23, 0.6297], ["O", "4e", 0.3717, 0.5054, 0.4127], ["O", "4e", 0.3729, 0.505, 0.9561], ["O", "4e", 0.4929, 0.2273, 0.7467]], "relaxed_in": "r²SCAN+U (U = 2.3 eV on Co)", "starting_structure": "a measured one from the Crystallography Open Database"}, "ground_state": {"method": "r²SCAN+U", "program": "dft", "energy_above_hull_meV_per_atom": 0}, "notes_on_the_results": {"notes": ["By their coarse meshes of k-points, the list's energies can be several meV off.", "The crystal's relaxation began in space group Cmce with 54 atoms in the primitive cell, and didn't keep that symmetry.", "Spins are opposed in all of the Co2–Co4 pairs at 2.83 Å and in none of the Co4–Co4 pairs at 3.02 Å. The pairs that O bridges at over 140° are Co–O–Co at 4.14 Å (164 to 166°), all opposed.", "This is the lowest state found from 69 collinear starts. The list's distances and energies, per Co, are from rougher runs with fewer k-points, on the structure relaxed from parallel spins. With the two compared states relaxed and with the full k-points, this state lies 19.6 meV per Co below parallel spins. The list leaves out further states, from −17.9 up.", "The electrons with a U may settle in several states, and this is the lowest that a search found in this cell. The orbitals with a U have less symmetry than the starting structure, and the atoms were free to follow. A run that starts from free atoms' orbitals, with high parallel spins, ends instead in another insulating state. That lies 11 meV per atom above the lowest state that a search of the orbitals finds, with both on a starting guess that a learned potential had relaxed and DFT hadn't."]}}